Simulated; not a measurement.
{"formula": "La6MoO12", "space_group": "R-3", "property": "orbital make-up of the electronic states", "method": {"name": "r²SCAN, with Löwdin's projections of the states", "program": "our DFT code", "known_error": "In our tests on 61 crystals, our DFT code and VASP agreed within 0.05 eV on a centre and 1 point on a share nine times in ten, but another choice of orbitals often changes a share by 10 to 60% of itself, and typically moves a centre by 0.1 eV, or by 0.3 for an early metal's d and 0.7 for a metal's p."}, "notes": ["Our DFT code projects the states on free atoms' orbitals, made orthogonal by Löwdin's method, and our own script averages over energy, so counts and shares are approximate.", "A shell's centre is the mean energy of the middle 80% of its filled states, over all its element's atoms, and its marks are the means around their 10% and 90% points. Its count includes its share of the bonds, so a formally empty shell has one too.", "What a shell has below the lowest energy that is counted, as in the 2s bands of N, O and F, is left out, so its count can be short.", "Energies are from the valence-band top, and states are counted down to −12 eV. A shell may have gaps between its marks, so its centre is a mean and needn't be a level. Weight in a distant band can pull a mark far out, and the centre too.", "The shares of the highest filled and the lowest empty state are means over any states that are degenerate with them. Those within 0.3 eV can differ, since a flatter band nearby can outweigh that state.", "The rest of the states lies in shells that aren't named, such as most elements' outer s, or in no orbital, as between the atoms. Most metals' empty p shells aren't projected on, so their neighbours' counts and shares take in part of that weight.", "The d shell of La is wide enough to take in part of the neighbours' states, so its weight in the filled states can be too high.", "The f shell of La is empty in the free atom, so its count is mixed in from other states, and its weight in the filled states depends much on the projection.", "The remaining notes are on the crystal's structure and ground state.", "The gap in r²SCAN is typically 20 to 30% too narrow, by our tests."], "values": {"filled_shells": {"La 5d": {"electrons_per_atom": 1.1, "centre_eV": -1.83, "lower_mark_eV": -3.2, "upper_mark_eV": -0.7}, "La 4f": {"electrons_per_atom": 0.2, "centre_eV": -0.88, "lower_mark_eV": -2.3, "upper_mark_eV": -0.1}, "Mo 4d": {"electrons_per_atom": 3.3, "centre_eV": -3.91, "lower_mark_eV": -4.3, "upper_mark_eV": -3.2}, "O 2p": {"electrons_per_atom": 4.8, "centre_eV": -1.43, "lower_mark_eV": -3.4, "upper_mark_eV": -0.3}}, "shares_within_0.3_eV_of_the_valence_band_top_percent": {"O 2p": 87, "La 4f": 5, "La 5d": 3, "the rest": 5}, "shares_within_0.3_eV_of_the_conduction_band_bottom_percent": {"Mo 4d": 59, "O 2p": 28, "La 5d": 6, "La 4f": 2, "the rest": 5}, "shares_of_the_highest_filled_state_percent": {"O 2p": 87, "La 4f": 6, "La 5d": 2, "the rest": 5}, "shares_of_the_lowest_empty_state_percent": {"Mo 4d": 61, "O 2p": 26, "La 5d": 6, "La 4f": 2, "the rest": 6}}, "structure": {"cell": {"a": 10.295, "c": 9.936}, "sites": [["La", "18f", 0.0481, 0.2565, 0.6487], ["Mo", "3a", 0, 0, 0], ["O", "18f", 0.0374, 0.2276, 0.4045], ["O", "18f", 0.0404, 0.1754, 0.8939]], "relaxed_in": "r²SCAN", "starting_structure": "a calculated one from the Alexandria database"}, "ground_state": {"method": "r²SCAN", "program": "our DFT code", "energy_above_hull_meV_per_atom": 8, "magnetic_order": "none"}, "run_times": {"this_property": ["Our DFT code, r²SCAN single point with density of states (19 atoms, 4×4×4 k-mesh, 9×9×9 k-mesh for the density of states): 30 s on 16 vCPUs (AMD EPYC)."]}}